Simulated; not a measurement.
{"formula": "HgPuI3", "space_group": "P-1", "property": "orbital make-up of the electronic states", "method": {"name": "r²SCAN+rVV10, with Löwdin's projections of the states", "program": "our DFT code", "known_error": "In our tests on 61 crystals, our DFT code and VASP agreed within 0.05 eV on a centre and 1 point on a share nine times in ten, but another choice of orbitals often changes a share by 10 to 60% of itself, and typically moves a centre by 0.1 eV, or by 0.3 for an early metal's d and 0.7 for a metal's p."}, "notes": ["Our DFT code projects the states on free atoms' orbitals, made orthogonal by Löwdin's method, and our own script averages over energy, so counts and shares are approximate.", "A shell's centre is the mean energy of the middle 80% of its filled states, over all its element's atoms, and its marks are the means around their 10% and 90% points. Its count includes its share of the bonds, so a formally empty shell has one too.", "In reality the 5f states of Pu are much changed by spin–orbit coupling and by correlation, which are left out, so their figures are only a rough guide.", "The shares of the highest filled and the lowest empty state are means over any states that are degenerate with them. Those within 0.3 eV can differ, since a flatter band nearby can outweigh that state.", "The d shell of Pu is wide enough to take in part of the neighbours' states, so its weight in the filled states can be too high.", "These states are calculated without spin–orbit coupling, which would split Hg 5d and I 5p.", "The remaining notes are on the crystal's structure and ground state.", "The crystal's structure is within 0.1 Å of space group C2/m.", "A partly filled 5f shell has several states in r²SCAN, and a calculation can end in one that is up to 0.1 eV per atom above the lowest, with another gap and another ranking of the magnetic orders. An order of the 5f electrons can distort a crystal far more here than it really does: in our tests it strained a cubic one by 3.5%.", "r²SCAN puts the filled 5f levels of plutonium too high and the empty ones too low, so the real gap may be much wider than r²SCAN's, as it was by 1.5 to 2 eV in our tests of three dioxides.", "r²SCAN+rVV10 can choose the wrong magnetic order, or give one to a crystal that really has none."], "caution": "Some of these results are doubtful; see the notes after them.", "values": {"filled_shells": {"Hg 5d": {"electrons_per_atom": 10.0, "centre_eV": -4.6, "lower_mark_eV": -4.9, "upper_mark_eV": -4.4}, "Pu 6d": {"electrons_per_atom": 2.0, "centre_eV": null, "lower_mark_eV": null, "upper_mark_eV": -1.7}, "Pu 5f": {"electrons_per_atom": 5.3, "centre_eV": -0.81, "lower_mark_eV": -2.0, "upper_mark_eV": -0.3}, "I 5p": {"electrons_per_atom": 5.2, "centre_eV": -2.32, "lower_mark_eV": -3.4, "upper_mark_eV": -1.3}}, "shares_within_0.3_eV_of_the_valence_band_top_percent": {"Pu 5f": 52, "I 5p": 8, "Pu 6d": 1, "the rest": 39}, "shares_within_0.3_eV_of_the_conduction_band_bottom_percent": {"Pu 5f": 89, "I 5p": 8, "Pu 6d": 1, "the rest": 1}, "shares_of_the_highest_filled_state_percent": {"I 5p": 14, "Pu 5f": 13, "Hg 5d": 1, "the rest": 72}, "shares_of_the_lowest_empty_state_percent": {"Pu 5f": 95, "I 5p": 3, "Pu 6d": 1, "the rest": 1}}, "structure": {"cell": {"a": 7.656, "b": 7.689, "c": 9.482, "alpha": 98.02, "beta": 98.14, "gamma": 119.16}, "sites": [["Hg", "2i", 0.2068, 0.2053, 0.4988], ["Pu", "2i", 0.3316, 0.6685, 0.0003], ["I", "2i", 0.0664, 0.7145, 0.2041], ["I", "2i", 0.286, 0.933, 0.7961], ["I", "2i", 0.3795, 0.3796, 0.1761]], "relaxed_in": "r²SCAN+rVV10", "starting_structure": "a calculated one from the Alexandria database"}, "ground_state": {"method": "r²SCAN+rVV10", "program": "our DFT code", "energy_above_hull_meV_per_atom": 109, "magnetic_order": "antiferromagnetic", "kind_of_order_is_decided_in_this_method": false}, "notes_on_the_results": {"notes": ["Part of Pu 6d lies far down, among the s bands, which pull its lower mark down to −12.4 eV, and can pull its centre too, which comes out at −4.17 eV, so neither is given as a value.", "Energies are from the valence-band top, and states are counted down to −12 eV, or −17 for Hg 5d, Pu 6d and I 5p. A shell may have gaps between its marks, so its centre is a mean and needn't be a level. Weight in a distant band can pull a mark far out, and the centre too.", "The rest of the states lies in shells that aren't named, such as most elements' outer s, or in no orbital, as between the atoms. At the highest filled state it is so large that the named shells are a poor description. Most metals' empty p shells aren't projected on, so their neighbours' counts and shares take in part of that weight.", "The remaining notes are on the crystal's structure and ground state.", "The crystal's relaxation began in space group R-3 with 10 atoms in the primitive cell, and didn't keep that symmetry.", "The ground state's moments on plutonium are the spins alone, without the orbital moments that spin–orbit coupling brings. The real moments on plutonium, and their order, may be quite different, or they may vanish.", "The magnetic order is undecided, since the lowest states are too close to rank with confidence.", "The ground state's band edges weren't searched for again with spin–orbit coupling, so its gap with that may be too wide."]}, "run_times": {"this_property": ["Our DFT code, r²SCAN+rVV10 single point with density of states (20 atoms, 36 k-points, 240-point k-mesh for the density of states, spin-polarised): 27 min on 16 vCPUs (Intel Xeon)."]}}